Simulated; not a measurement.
{"material": "amorphous Al₆₂B₂₀Si₁₁Ca₇ oxide", "nominal_atomic_percent": {"Al": 24.6, "B": 7.94, "Ca": 2.78, "O": 60.32, "Si": 4.37}, "how_its_cells_were_made": "The learned potential PET-MAD-S 1.6 cooled 6 melts of about 98 atoms (starting temperature 3500 to 4000 K) at 97 to 110 K/ps, with its pressure corrected to DFT's, to 45% of their starting temperature, and then to 300 K in a few ps. VASP, in r²SCAN+rVV10 without spin, then relaxed each glass's atoms and volume at 0 K. Springs kept the hot anions from pairing. So fast a quench leaves more disorder than a real glass has, and the composition may really crystallise or unmix.", "cell": "Number 6 of 6. One cell's values scatter about the glass's.", "atoms_in_the_cell": {"Al": 24, "B": 8, "Ca": 2, "O": 60, "Si": 5}, "structure": {"method": "A learned potential's quench, last relaxed in r²SCAN+rVV10 by our DFT code.", "cubic_cell_side_angstrom": 10.29, "positions_angstrom": {"Al": [[4.65, 0.05, 5.31], [7.85, 0.08, 1.46], [10.0, 9.74, 7.53], [7.44, 8.77, 7.79], [8.52, 2.03, 3.18], [9.61, 8.49, 10.07], [9.61, 5.18, 0.15], [5.51, 1.93, 7.98], [0.82, 2.79, 1.41], [2.12, 3.85, 9.35], [0.87, 6.01, 2.96], [3.82, 6.05, 4.29], [8.42, 1.73, 6.52], [7.62, 9.89, 4.99], [1.14, 6.38, 8.39], [2.84, 0.84, 2.52], [9.92, 4.7, 5.9], [10.19, 9.22, 3.03], [7.95, 3.88, 7.98], [2.11, 3.48, 4.15], [6.58, 5.05, 3.23], [5.17, 8.68, 3.05], [5.62, 1.2, 2.77], [8.88, 7.09, 4.23]], "B": [[6.33, 5.23, 0.39], [10.13, 0.58, 10.01], [4.67, 2.74, 5.47], [2.87, 9.53, 0.06], [4.28, 2.38, 0.39], [9.3, 4.38, 3.01], [1.55, 7.82, 1.03], [7.51, 6.3, 6.6]], "Ca": [[4.75, 5.36, 7.56], [3.83, 6.01, 0.77]], "O": [[5.5, 5.22, 9.64], [5.64, 7.62, 1.55], [9.64, 5.34, 1.96], [2.61, 5.49, 8.93], [4.91, 0.34, 7.16], [8.14, 1.33, 4.79], [2.56, 0.01, 1.08], [1.93, 2.76, 8.01], [7.17, 1.79, 2.09], [7.05, 5.24, 7.33], [2.53, 8.18, 0.11], [10.06, 5.03, 4.12], [8.06, 10.11, 6.74], [5.37, 5.26, 4.41], [0.95, 3.28, 5.53], [4.39, 1.81, 1.68], [6.93, 7.51, 6.73], [0.46, 8.64, 1.29], [8.22, 8.45, 1.08], [2.15, 1.09, 5.91], [3.64, 3.25, 4.82], [2.34, 5.16, 3.62], [7.23, 2.2, 7.8], [4.34, 8.03, 7.65], [0.23, 7.49, 3.64], [3.27, 3.29, 0.25], [3.32, 6.41, 5.96], [0.85, 4.15, 0.28], [7.98, 3.99, 3.45], [1.97, 2.38, 2.74], [10.12, 1.32, 7.11], [0.49, 9.94, 9.16], [8.65, 8.82, 4.14], [1.72, 7.84, 7.61], [1.45, 10.07, 3.66], [7.5, 6.07, 0.43], [8.65, 4.12, 9.49], [0.36, 5.38, 7.27], [5.4, 1.7, 4.84], [5.89, 4.78, 1.63], [8.55, 6.14, 5.69], [3.09, 9.13, 5.67], [7.54, 6.65, 3.05], [3.94, 7.53, 3.44], [9.25, 0.4, 2.56], [3.63, 9.97, 9.31], [5.96, 9.28, 4.81], [10.29, 6.74, 9.78], [8.82, 0.2, 10.22], [8.83, 3.47, 6.48], [4.89, 3.08, 6.79], [0.42, 9.33, 5.98], [1.79, 6.64, 1.61], [6.32, 9.89, 2.33], [0.49, 1.56, 0.29], [5.09, 2.03, 9.64], [9.86, 3.07, 2.65], [4.12, 0.08, 3.5], [9.02, 8.45, 8.37], [6.24, 9.27, 8.94]], "Si": [[3.02, 7.79, 6.71], [1.21, 2.18, 6.73], [7.2, 7.27, 1.51], [4.77, 9.44, 8.34], [1.67, 9.95, 5.26]]}}, "density": {"method": "The volume that VASP's r²SCAN+rVV10 gave after the learned potential's quench.", "known_error": "It was 4% from the measured density (root mean square) in 45 oxide glasses and dense films.", "g_per_cm3": 2.92}, "thermal_conductivity": {"method": "Calculated by the harmonic theory of Allen and Feldman, in r²SCAN+rVV10 without spin, by our plane-wave PAW DFT code. That relaxed the cell's atoms again at its volume, to 0.003 eV/Å, and found its force constants by perturbation theory, at 500 eV and Γ. They were interpolated to 4×4×4 wavevectors, with the long-ranged forces of the Born charges. A mode's diffusivity sums its couplings to the others by the heat flux, and we gave that sum's delta function a Gaussian's standard deviation of 1.6 meV, which is four spacings of the lower half of the modes. The modes have Bose–Einstein statistics, and the structure is frozen at every temperature. Anharmonicity, the long free paths of sound waves, any electrons' heat and a film's interfaces are left out.", "known_error": "It usually reads low, and it failed its check on films. For about 55 bulk oxide glasses at room temperature, it gave a median 0.8 of the measured value, and 0.65 to 1.1 for eight in ten. About a quarter of those were measured as diffusivities, which we multiplied by our own heat capacities. For 19 oxide and nitride films the median was 0.8 too, but that range was 0.5 to 1.6, and it predicted the changes between one laboratory's films no better than assuming none. In–Zn and In–Ga–Zn oxides read 0.45 to 0.75, and no oxide of Hf or Zr could be checked. Other temperatures are nearly unchecked, and the cold values can be much lower still, as Si₃N₄'s was at 100 K.", "at_300_k_w_per_m_k": 1.14, "along_x_y_and_z_at_300_k_w_per_m_k": [1.08, 1.19, 1.14], "by_temperature_w_per_m_k": {"100 K": 0.488, "150 K": 0.732, "200 K": 0.912, "250 K": 1.04, "300 K": 1.14, "400 K": 1.26, "500 K": 1.34, "600 K": 1.38}}, "dielectric_response": {"method": "Perturbation theory in r²SCAN+rVV10 by our DFT code, on a shifted 2×2×2 mesh, with the ions' part from the harmonic modes at Γ. One soft mode can dominate that part in a cell.", "known_error": "These weren't themselves checked against measurements. In 356 oxide cells both constants were a median 2% above those of a method in VASP, whose static constant erred by about 25% against measured oxides. That one was 1.6 to 1.8 times too high for five of nine films with much La or Zr, and only 0.4 to 0.6 of the four highest measured constants, those of Nb₂O₅, SrTa₂O₆, LaLuO₃ and a bismuth borate.", "electronic_dielectric_constant": 2.7, "static_dielectric_constant": 8.62, "mean_born_charges_e": {"Al": 2.79, "B": 2.23, "Ca": 2.47, "O": -1.76, "Si": 3.13}}, "run_times": ["r²SCAN+rVV10 relaxation, perturbation theory with a field and Allen–Feldman sums in our DFT code (99 atoms): 357 s on 16 vCPUs (AMD EPYC)."]}